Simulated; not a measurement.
{"formula": "BaSi4O9", "space_group": "P321", "property": "surface energy and band edges", "of": {"face": "(2 0 -2 1)", "terminations": ["Si, with O at 0.16 Å beneath it as cut", "BaO, with O at 0.11 Å beneath it as cut"]}, "method": {"name": "r²SCAN on a slab", "program": "dft"}, "notes": ["The cut breaks 8.7 Si–O (1.61 to 1.80 Å) and 8.0 Ba–O (2.74 to 3.14 Å) bonds per nm², for the two new faces together.", "The slab's two sides differ, so its energy and stress are their means, and any pair of numbers is in the order of the terminations.", "The slab is bare and stoichiometric. A learned potential (PET-OMat) chose its cut.", "The remaining notes are on the crystal's structure and ground state.", "The measured crystal that matches it was made under high pressure, and may be only metastable at normal pressure.", "A real form can lie above another if it is made at high pressure or temperature. DFT can also misrank two forms, as r²SCAN puts rutile above anatase, and hcp Co above bcc.", "The gap in r²SCAN is typically 20 to 30% too narrow, by our tests."], "caution": "Some of these results are doubtful; see the notes after them.", "values": {"mean_surface_energy_J_per_m2": null, "ionisation_energy_eV": null, "electron_affinity_eV": null}, "structure": {"cell": {"a": 11.266, "c": 4.487}, "sites": [["Ba", "3e", 0.3343, 0, 0], ["Si", "1a", 0, 0, 0], ["Si", "2d", "1/3", "2/3", 0.9032], ["Si", "3f", 0.8188, 0, 0.5], ["Si", "6g", 0.1477, 0.6649, 0.4125], ["O", "3f", 0.5289, 0, 0.5], ["O", "6g", 0.0713, 0.1491, 0.7657], ["O", "6g", 0.1114, 0.7863, 0.33], ["O", "6g", 0.186, 0.6018, 0.1308], ["O", "6g", 0.2586, 0.7406, 0.6759]], "relaxed_in": "r²SCAN", "starting_structure": "a measured one from the Crystallography Open Database", "slab": {"atoms": 252, "thickness_A": 19.8, "surface_cell": {"a": 11.27, "b": 14.4, "gamma": 67.0}}}, "ground_state": {"method": "r²SCAN", "program": "dft", "energy_above_hull_meV_per_atom": 30, "magnetic_order": "none"}, "notes_on_the_results": {"notes": ["As cut, the slab has an electric field inside, from a polar cut or from charge that passes between its sides, and it wasn't relaxed. Another termination of this face needn't have one. Such a field tilts a slab's levels, and makes its energy depend on its thickness. So its figures are unreliable, and none is given as a value.", "The remaining notes are on the crystal's structure and ground state.", "The crystal's relaxation began in space group P3 with 42 atoms in the primitive cell, and ended within 0.03 Å of the higher symmetry of space group P321.", "Another structure of this formula, one from the Materials Project in space group P-6c2, lies 21 meV per atom below the crystal."], "on_the_method": {"known_error": "None applies, since it gives no value."}}, "run_times": {"this_property": ["The learned potential PET-OMat, first guess at the structure, which DFT may not use (42 atoms): 13 s on 4 vCPUs (Intel Xeon).", "The learned potential PET-OMat, screening and relaxations of candidate slabs, 7 runs: from 9 s (at most 128 atoms) to 9.7 min (at most 200 atoms, 5 faces) on 16 vCPUs, summing to 37 min.", "r²SCAN single point, 24 runs: from 23 s (84 atoms, 6 k-points, cell with vacuum) to 19 min (252 atoms, 20 k-points, cell with vacuum) on 16 vCPUs (AMD EPYC), summing to 2.1 h.", "r²SCAN single point, 5 runs (42 atoms): from 30 s (24 k-points) to 52 s (50 k-points) on 4 vCPUs (AMD EPYC), summing to 3.1 min.", "r²SCAN relaxation in a fixed cell, 5 runs (cell with vacuum): from 46 s (84 atoms, 8 k-points, 7 steps) to 14 min (210 atoms, 12 k-points, 11 steps) on 16 vCPUs (AMD EPYC), summing to 24 min.", "r²SCAN single point with band energies, 2 runs (cell with vacuum): 3.4 min (126 atoms, 10 k-points, bands at 26 k-points) and 17 min (210 atoms, 25 k-points, bands at 14 k-points) on 16 vCPUs (AMD EPYC).", "r²SCAN single point with band energies (42 atoms, 20 k-points, bands at 1 k-point): 20 s on 4 vCPUs (AMD EPYC).", "HSE06 single point with band energies (42 atoms, 20 k-points, bands at 1 k-point): 47 s on 16 vCPUs (AMD EPYC).", "HSE06 single point (84 atoms, 6 k-points, cell with vacuum): 22 min on 16 vCPUs (AMD EPYC).", "HSE06 single point (126 atoms, 4 k-points, cell with vacuum): 97 min on 32 vCPUs (AMD EPYC).", "Together these used 113 vCPU-hours.", "These runs were for 8 cuts of its faces together."]}}